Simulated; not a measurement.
{"title": "Mg dissolved in RuAl", "series": ["Guests in RuAl, on the Al site", "Guests in RuAl, on the Ru site", "Mg in intermetallic compounds, on a host atom's site"], "method": "Plane-wave PAW DFT in our DFT code, in a neutral periodic cell of the ideal crystal, of fixed size, at 0 K, with no zero-point energy or spin–orbit coupling. The learned potentials PET-MAD-S 1.6 and PET-OMat-S 1.0 proposed starting structures, and give none of the values. r²SCAN relaxed them with quicker settings: a 2×2×2 k-mesh, a smearing of 0.2 eV, coarser grids, larger cores for a host's late metals, and plane waves that fade out around 390 eV. r²SCAN's energies are single points at those structures, on a 5×5×5 mesh (interpolated from a coarser one) with that cutoff at 450 eV and a search for lower electronic and magnetic states, and are extrapolated from a smearing of 0.1 eV to none. PBEsol, RPBE and optB86b-vdW gave single points on the coarse mesh, with spin only where r²SCAN has moments and with those structures stretched to each one's own lattice, and take r²SCAN's correction for the mesh.", "definitions": "A solution energy is that of putting one guest atom in the crystal, and is positive where that costs energy. The guest comes from hexagonal close-packed Mg. A removed host atom goes to a reservoir at either of two limits. Each is where the host meets that pure element (hexagonal close-packed Ru; face-centred cubic Al) or, if that comes first, where the other element's vacancies cost nothing. Each method has its own limits, which are named as in r²SCAN. These are outer bounds, which ignore antisites, the host's other compounds and any that the guest would form. A relaxation volume is by how much the defect would swell a free crystal, from the cell's pressure. The strain energy is roughly what that swelling would take off the solution energy, and hasn't been taken off. A route's highest saddle includes the making of any vacancy, and so is its activation energy in equilibrium, along its easiest direction. Routes and sites that aren't listed aren't compared, and may be lower.", "known_errors": "These solution energies haven't been checked against measurements. In compounds, activation energies were on average 51% off the measured ones, and 9 of 10 were too high. That misses our mark for the values. In tests, a final mesh 1.6 times as dense moved 9 solution energies by 0.03 eV on average (0.9% of their size, and 0.06 eV at most). Cells of twice the size moved 15 solution energies by 0.05 eV on average (1.4% of their size, and 0.19 eV at most). VASP in our DFT code's place moved 9 solution energies by 0.01 eV on average (0.3% of their size, and 0.03 eV at most).", "doubts": ["Some of these results are doubtful; see the notes after them."], "host": {"name": "RuAl", "structure": "CsCl type", "space_group": "Pm-3m (221)", "r²SCAN lattice constants, Å": [2.983, 2.983, 2.983], "r²SCAN bulk modulus, GPa": 220, "supercell": "108 sites, at least 12.66 Å from their images", "formation energy, eV per atom": {"r²SCAN": -0.71, "PBEsol": -0.63, "RPBE": -0.63, "optB86b-vdW": -0.63}, "r²SCAN mean Bader charges, e": {"Ru": -2.12, "Al": 2.12}, "r²SCAN chemical potentials, in eV from the pure elements'": {"Ru-rich": {"Ru": 0.0, "Al": -1.42}, "Al-rich": {"Ru": -1.42, "Al": 0.0}}}, "sites": {"on the Ru site": {"solution energy, eV": {"against pure Ru": {"r²SCAN": 0.73, "PBEsol": 0.86, "RPBE": 0.79, "optB86b-vdW": 0.78}, "Ru-rich": {"r²SCAN": 0.73, "PBEsol": 0.86, "RPBE": 0.79, "optB86b-vdW": 0.78}, "Al-rich": {"r²SCAN": -0.7, "PBEsol": -0.4, "RPBE": -0.48, "optB86b-vdW": -0.48}}, "agreement": "r²SCAN, PBEsol, RPBE and optB86b-vdW put its value against pure Ru from 0.73 to 0.86 eV, a spread of 18% of r²SCAN's value.", "in r²SCAN": {"guest's nearest atoms' distances, Å": {"Al": [2.73, 2.73, 2.73, 2.73, 2.73, 2.73, 2.73, 2.73], "Ru": [2.91, 2.91, 2.91, 2.92, 2.92, 2.92]}, "guest's Bader charge, e": 1.57, "guest's Bader volume, Å³": 5.1, "guest's moment, μB": 0.0, "relaxation volume, Å³": 5.6, "those distances in the perfect crystal, Å": {"Al": [2.58, 2.58, 2.58, 2.58, 2.58, 2.58, 2.58, 2.58], "Ru": [2.98, 2.98, 2.98, 2.98, 2.98, 2.98]}, "guest's distance from the site, Å": 0.0, "largest move of a host atom, Å": 0.15, "strain energy of the fixed cell, eV": 0.02, "atoms around the guest (x y z from it, Å)": "Al 1.58 1.58 1.57; Al 1.58 1.58 -1.57; Al 1.58 -1.58 -1.57; Al 1.58 -1.58 1.58; Al -1.58 1.58 1.58; Al -1.58 -1.58 -1.58; Al -1.58 1.58 -1.58; Al -1.58 -1.58 1.57; Ru 0.00 0.00 -2.91; Ru 0.00 0.00 2.91; Ru -2.91 0.00 0.00; Ru 0.00 2.92 0.00; Ru 2.92 0.00 0.00; Ru 0.00 -2.92 0.00"}}, "on the Al site": {"solution energy, eV": {"against pure Al": {"r²SCAN": 1.94, "PBEsol": 1.89, "RPBE": 1.78, "optB86b-vdW": 1.76}, "Ru-rich": {"r²SCAN": 0.52, "PBEsol": 0.63, "RPBE": 0.51, "optB86b-vdW": 0.5}, "Al-rich": {"r²SCAN": 1.94, "PBEsol": 1.89, "RPBE": 1.78, "optB86b-vdW": 1.76}}, "agreement": "r²SCAN, PBEsol, RPBE and optB86b-vdW put its value against pure Al from 1.76 to 1.94 eV, a spread of 9% of r²SCAN's value.", "in r²SCAN": {"guest's nearest atoms' distances, Å": {"Ru": [2.63, 2.63, 2.63, 2.63, 2.63, 2.63, 2.63, 2.63], "Al": [2.97, 2.97, 2.97, 2.97, 2.97, 2.97]}, "guest's Bader charge, e": 1.6, "guest's Bader volume, Å³": 4.6, "guest's moment, μB": 0.0, "relaxation volume, Å³": 2.9, "those distances in the perfect crystal, Å": {"Ru": [2.58, 2.58, 2.58, 2.58, 2.58, 2.58, 2.58, 2.58], "Al": [2.98, 2.98, 2.98, 2.98, 2.98, 2.98]}, "guest's distance from the site, Å": 0.0, "largest move of a host atom, Å": 0.05, "strain energy of the fixed cell, eV": 0.0, "atoms around the guest (x y z from it, Å)": "Ru -1.52 1.52 -1.52; Ru -1.52 -1.52 1.52; Ru -1.52 -1.52 -1.52; Ru 1.52 -1.52 1.52; Ru 1.52 1.52 -1.52; Ru 1.52 1.52 1.52; Ru 1.52 -1.52 -1.52; Ru -1.52 1.52 1.52; Al 2.97 0.00 0.00; Al 0.00 2.97 0.00; Al -2.97 0.00 0.00; Al 0.00 -2.97 0.00; Al 0.00 0.00 -2.97; Al 0.00 0.00 2.97"}}}, "compared": {"Ru-rich": {"lowest of these sites": {"r²SCAN": "Al site", "PBEsol": "Al site", "RPBE": "Al site", "optB86b-vdW": "Al site"}, "each route's highest saddle over the guest on its lowest site, eV": {"by Ru vacancies": {"r²SCAN": 4.03, "PBEsol": 4.17, "RPBE": 3.83, "optB86b-vdW": 4.0}, "by Al vacancies": {"r²SCAN": 5.61, "PBEsol": 5.7, "RPBE": 5.13, "optB86b-vdW": 5.4}}, "lowest of these routes": {"r²SCAN": "by Ru vacancies", "PBEsol": "by Ru vacancies", "RPBE": "by Ru vacancies", "optB86b-vdW": "by Ru vacancies"}}, "Al-rich": {"lowest of these sites": {"r²SCAN": "Ru site", "PBEsol": "Ru site", "RPBE": "Ru site", "optB86b-vdW": "Ru site"}, "each route's highest saddle over the guest on its lowest site, eV": {"by Ru vacancies": {"r²SCAN": 2.4, "PBEsol": 2.69, "RPBE": 2.29, "optB86b-vdW": 2.46}, "by Al vacancies": {"r²SCAN": 9.67, "PBEsol": 9.24, "RPBE": 8.66, "optB86b-vdW": 8.9}}, "lowest of these routes": {"r²SCAN": "by Ru vacancies", "PBEsol": "by Ru vacancies", "RPBE": "by Ru vacancies", "optB86b-vdW": "by Ru vacancies"}}}, "notes_on_the_results": {"doubts": ["The route by Ru vacancies has doubts, which its own record lists.", "The route by Al vacancies has doubts, which its own record lists."]}, "run_times": ["r²SCAN relaxation of the perfect supercell, in our DFT code (108 atoms): 33 s on 16 vCPUs (AMD EPYC).", "r²SCAN single points at the full cutoff, on the fine mesh with a search for lower electronic states, and on the coarse mesh, in our DFT code, 3 runs (108 atoms): 963 to 2,045 s each on 16 vCPUs (AMD EPYC, Intel Xeon).", "single points in PBEsol, RPBE, optB86b-vdW, in our DFT code, 3 runs (108 atoms): 70 to 383 s each on 8 vCPUs (AMD EPYC, Intel Xeon).", "relaxations of a reference crystal or molecule in each functional, in our DFT code, 8 runs (1 to 2 atoms): 5 to 15 s each on 8 vCPUs (AMD EPYC).", "a search for single sites' forms with the learned potential PET-MAD-S 1.6, which only proposes structures, 2 runs (108 atoms): 60 to 61 s each on 4 vCPUs (AMD EPYC).", "r²SCAN relaxations of one site, in our DFT code, 2 runs (108 atoms): 29 to 74 s each on 8 vCPUs (AMD EPYC)."]}